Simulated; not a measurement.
{"formula": "CsNaSnBr4", "space_group": "P2_1/m", "property": "Mössbauer parameters", "of": {"nucleus": "119Sn"}, "method": {"name": "r²SCAN+rVV10", "program": "dft", "known_error": "In our tests its isomer shifts missed 27 measured ones by 0.12 mm/s on average, and its splittings were typically a quarter off, and too large for tin(II)."}, "notes": ["The parameters are for atoms at rest. Velocities are for the γ ray of 23.87 keV. The splitting has the sign of eQVzz, for the excited level's tabulated quadrupole moment Q of −132 mb (Stone, IAEA, INDC(NDS)-0833, 2021).", "The isomer shift is against CaSnO₃ or SnO₂, from the density at the nucleus by a straight line that is fitted to the measured shifts of 27 sites. How well it ranks similar crystals hasn't been tested.", "Spin–orbit coupling is left out, which can move the gradients at and beside Sn. In our tests it moved some heavy elements' by next to nothing, and Bi's in Bi₂Se₃ by over half.", "The remaining notes are on the crystal's structure and ground state.", "The gap of a halide in r²SCAN+rVV10 is typically 25 to 35% too narrow, by our tests."], "caution": "The crystal's structure or ground state is in some doubt; see the notes after the results.", "values": {"sites": {"Sn": {"isomer_shift_mm_per_s": 4.02, "quadrupole_splitting_mm_per_s": 0.8, "Vzz_1e21_V_per_m2": -9.65, "asymmetry": 0.15, "Vzz_axis": "at 43° to its shortest bond (to Br)"}}}, "structure": {"cell": {"a": 7.448, "b": 7.256, "c": 9.264, "beta": 96.89}, "sites": [["Cs", "2e", 0.1914, 0.25, 0.0553], ["Na", "2e", 0.372, 0.25, 0.664], ["Sn", "2e", 0.8347, 0.25, 0.5903], ["Br", "2e", 0.4439, 0.25, 0.3855], ["Br", "2e", 0.6899, 0.25, 0.8664], ["Br", "4f", 0.0916, -0.0051, 0.7081]], "relaxed_in": "r²SCAN+rVV10", "starting_structure": "a calculated one from the Alexandria database"}, "ground_state": {"method": "r²SCAN+rVV10", "program": "dft", "energy_above_hull_meV_per_atom": 94, "magnetic_order": "none"}, "notes_on_the_results": {"notes": ["By Löwdin's projections, Sn's valence shell holds 1.93 s and 1.45 p electrons, of which the p orbital along the axis of Vzz holds 0.56 electrons, and the two across it 0.44 each on average. These counts move charge from anions to cations, so they compare only between sites with like neighbours, and to about 0.03 electron. In our tests an imbalance of under 0.2 electron followed the gradient poorly. In a few test crystals an s electron was worth about +3.6 mm/s of shift, and a p electron −0.4.", "The remaining notes are on the crystal's structure and ground state.", "The crystal's relaxation moved far from the starting structure."]}, "run_times": {"this_property": ["r²SCAN+rVV10 single point with electric field gradients (14 atoms, 80 k-points): 12 s on 16 vCPUs (Intel Xeon).", "r²SCAN+rVV10 single point (14 atoms, 80 k-points): 9 s on 16 vCPUs (Intel Xeon).", "Together these used 5.6 vCPU-minutes."]}}